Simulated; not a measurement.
{"formula": "CuAlSnSe4", "space_group": "I-4", "property": "band gap under pressure", "method": {"name": "r²SCAN+rVV10, from cells of slightly less and more volume with the shape and atoms relaxed, at 0 K", "program": "dft", "known_error": "In our tests of r²SCAN on nine mostly stiff crystals without moments, the gap's dE/d ln V was on average 1.0 eV from the measured one and its dE/dP 7 meV per GPa, though a soft crystal's error per GPa can be many times that."}, "notes": ["The slopes leave out spin–orbit coupling, which can change them.", "The remaining notes are on the crystal's structure and ground state.", "r²SCAN+rVV10 puts Cu's and Ag's filled d levels too high, so such a compound's gap is typically 0.6 to 1.1 eV too narrow, and can close."], "caution": "Some of these results are doubtful; see the notes after them.", "structure": {"cell": {"a": 5.561, "c": 11.12}, "sites": [["Cu", "2a", 0, 0, 0], ["Al", "2b", 0, 0, 0.5], ["Sn", "2c", 0, 0.5, 0.25], ["Se", "8g", 0.2257, 0.2719, 0.6244]], "relaxed_in": "r²SCAN+rVV10", "starting_structure": "a calculated one from the Materials Project"}, "values": {"gap_slope_with_pressure_meV_per_GPa": -3.1, "gap_slope_with_log_volume_eV": 0.13, "least_direct_gap_slope_with_log_volume_eV": 0.13, "hydrostatic_bulk_modulus_GPa": 42.4}, "ground_state": {"method": "r²SCAN+rVV10", "program": "dft", "energy_above_hull_meV_per_atom": 11, "band_gap_eV": 0.91, "band_gap_with_spin_orbit_eV": 0.87, "magnetic_order": "none"}, "notes_on_the_results": {"notes": ["With 2% less and more volume (steps of 0.02 in ln V), and the shape and atoms relaxed, the pressure changes by +0.89 and −0.80 GPa, which is a bulk modulus of 42.4 GPa. Each 1% of volume changes a by 0.36% and c by 0.27%.", "The r²SCAN+rVV10 gap changes by −4 meV when squeezed and by +1 meV when stretched, so dE/d ln V is 0.13 eV and dE/dP is −3.1 meV per GPa. The two sides differ, so that slope is rough.", "The gap stays direct, so the least direct gap has nearly the same slope.", "A slope of under 1 eV in the volume is within the method's error, so even its sign is unsure."]}, "run_times": {"this_property": ["r²SCAN+rVV10 relaxation in a fixed cell, 7 runs (7 atoms, 245 k-points): from 8 s (1 step) to 14 s (4 steps) on 16 vCPUs (AMD EPYC), summing to 80 s.", "r²SCAN+rVV10 single point with band energies, 3 runs (7 atoms, 128 k-points): from 14 s (bands at 24 k-points) to 17 s (bands at 44 k-points) on 4 vCPUs (AMD EPYC), summing to 46 s.", "Together these used 24 vCPU-minutes."]}}